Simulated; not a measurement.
{"formula": "Zr2CuGa3", "space_group": "P6_3/mmc", "property": "orbital make-up of the electronic states", "method": {"name": "r²SCAN, with Löwdin's projections of the states", "program": "our DFT code", "known_error": "In our tests on 61 crystals, our DFT code and VASP agreed within 0.05 eV on a centre and 1 point on a share nine times in ten, but another choice of orbitals often changes a share by 10 to 60% of itself, and typically moves a centre by 0.1 eV, or by 0.3 for an early metal's d and 0.7 for a metal's p."}, "notes": ["Our DFT code projects the states on free atoms' orbitals, made orthogonal by Löwdin's method, and our own script averages over energy, so counts and shares are approximate.", "A shell's centre is the mean energy of the middle 80% of its filled states, over all its element's atoms, and its marks are the means around their 10% and 90% points. Its count includes its share of the bonds, so a formally empty shell has one too.", "Energies are from the Fermi level, and states are counted down to −12 eV, or −17 for Zr 4d, Ga 4s and Ga 4p. A shell may have gaps between its marks, so its centre is a mean and needn't be a level. Weight in a distant band can pull a mark far out, and the centre too.", "Densities of states are of both spins, and are converged to about 5%, except beside narrow peaks and in dips. Those at the Fermi level are averaged over about 0.1 eV, so beside a steep edge they take in its tail.", "The rest of the states lies in shells that aren't named, such as most elements' outer s, or in no orbital, as between the atoms. Most metals' empty p shells aren't projected on, so their neighbours' counts and shares take in part of that weight."], "caution": "The crystal's structure or ground state is in some doubt; see the notes after the results.", "values": {"filled_shells": {"Zr 4d": {"electrons_per_atom": 3.1, "centre_eV": -1.86, "lower_mark_eV": -5.5, "upper_mark_eV": -0.3}, "Cu 3d": {"electrons_per_atom": 9.7, "centre_eV": -3.5, "lower_mark_eV": -4.2, "upper_mark_eV": -2.4}, "Ga 4s": {"electrons_per_atom": 1.0, "centre_eV": -7.19, "lower_mark_eV": -10.2, "upper_mark_eV": -2.7}, "Ga 4p": {"electrons_per_atom": 2.4, "centre_eV": -3.64, "lower_mark_eV": -8.2, "upper_mark_eV": -1.0}}, "states_at_the_fermi_level_per_eV_per_atom": 0.49, "mean_states_per_eV_per_atom_in_ranges_from_the_fermi_level": {"−1.5 to 0 eV": 0.59, "−0.3 to 0 eV": 0.46, "0 to 0.3 eV": 0.51, "0 to 1.5 eV": 0.36}, "shares_at_the_fermi_level_percent": {"Zr 4d": 70, "Ga 4p": 16, "Cu 3d": 5, "Ga 4s": 2, "the rest": 7}, "states_at_the_fermi_level_per_eV_per_atom_of_its_element": {"Zr 4d": 1.03, "Cu 3d": 0.14, "Ga 4s": 0.019, "Ga 4p": 0.16}}, "structure": {"cell": {"a": 5.272, "c": 8.198}, "sites": [["Zr", "4f", "1/3", "2/3", 0.0684], ["Cu", "2a", 0, 0, 0], ["Ga", "6h", 0.8303, 0.6606, 0.25]], "relaxed_in": "r²SCAN", "starting_structure": "a calculated one from the Alexandria database"}, "ground_state": {"method": "r²SCAN", "program": "our DFT code", "energy_above_hull_meV_per_atom": 52, "magnetic_order": "ferromagnetic", "kind_of_order_is_decided_in_this_method": false}, "notes_on_the_results": {"notes": ["Within 1.5 eV of the Fermi level the density of states, per eV and atom and averaged over about 0.1 eV, is highest (0.76) at −0.80 eV. Within 1.5 eV of the Fermi level it is lowest (0.22) at +1.10 eV.", "The remaining notes are on the crystal's structure and ground state.", "The crystal lies 52 meV per atom above another structure of this formula, one from the Materials Project in space group Cm.", "The magnetic order is undecided, since the lowest states are too close to rank with confidence. DFT often gives a metal weak moments that the real one lacks, so this one's may not be real."]}, "run_times": {"this_property": ["Our DFT code, r²SCAN single point with density of states (12 atoms, 320 k-points, 1,800-point k-mesh for the density of states, spin-polarised): 47 s on 16 vCPUs (AMD EPYC)."]}}